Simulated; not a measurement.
{"formula": "Zr2TiNiPd3As4", "space_group": "Pm", "property": "Bader charges", "method": {"name": "r²SCAN, with Bader's analysis of the density", "program": "our DFT code", "known_error": "In our tests on over 100 crystals, our DFT code's and VASP's mean charges of an element differed by 0.01 e in the median, and by about 0.3 e at most, in perchlorates, where our DFT code's match a calculation with all the electrons."}, "notes": ["Sites are numbered by element in the order of the structure's list, and are given only where an element's atoms differ by 0.05 e or more.", "A Bader charge is not an oxidation state: in a salt it's usually smaller, and in an alloy it also counts how the atoms share the space.", "Our own script averages the atoms' charges, and gives any maximum of the density on a bond between two like atoms of a non-metal or metalloid to those atoms.", "Electrons between the atoms, as in an electride, count as an atom's unless the density has a maximum there."], "values": {"mean_charges_e": {"Zr": 1.68, "Ti": 1.44, "Ni": -0.15, "Pd": -0.47, "As": -0.81}, "charges_of_unlike_sites_e": {"Zr1": 1.64, "Zr2": 1.72, "Pd1": -0.43, "Pd2": -0.47, "Pd3": -0.51, "As1": -0.64, "As2": -0.72, "As3": -1.09, "As4": -0.8}, "mean_basin_volumes_Å3": {"Zr": 13.7, "Ti": 10.7, "Ni": 12.9, "Pd": 18.3, "As": 20.8}}, "structure": {"cell": {"a": 6.474, "b": 3.858, "c": 7.568, "beta": 90.1}, "sites": [["Zr", "1a", 0, 0, 0], ["Zr", "1b", 0.0809, 0.5, 0.3828], ["Ti", "1a", 0.503, 0, 0.8768], ["Ni", "1b", 0.1698, 0.5, 0.7492], ["Pd", "1a", 0.3897, 0, 0.266], ["Pd", "1a", 0.908, 0, 0.6332], ["Pd", "1b", 0.6836, 0.5, 0.1319], ["As", "1a", 0.3084, 0, 0.5916], ["As", "1a", 0.7862, 0, 0.321], ["As", "1b", 0.2924, 0.5, 0.0482], ["As", "1b", 0.7676, 0.5, 0.8066]], "relaxed_in": "r²SCAN", "starting_structure": "a calculated one from the Open Quantum Materials Database"}, "ground_state": {"method": "r²SCAN", "program": "our DFT code", "energy_above_hull_meV_per_atom": 19, "magnetic_order": "none"}, "run_times": {"this_property": ["Our DFT code, r²SCAN single point with Bader charges (11 atoms, 448 k-points): 29 s on 16 vCPUs (AMD EPYC)."]}}